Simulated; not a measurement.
{"material": "amorphous SiO₂/largely crystalline HfO₂ with an oxide layer of 50% Dy and 50% Hg", "family": "dipole layers between amorphous silica and largely crystalline hafnia", "design": {"dopant": "Hg", "codopant": "Dy", "share": 50}, "added_cations_1e14_per_cm2": {"Dy": 3.63, "Hg": 3.63}, "method": "Learned potentials made this structure. NEP89 quenched the two films, and PET-MAD relaxed them, and then, with every mass set to 25 u, melted the middle of the stack at 5000 K, held it at 3200 K for 4.5 ps, cooled it to 1400 K in 9 ps and then to 100 K, and relaxed it. r²SCAN in our DFT code at 500 eV (PAW, Γ point, dipole correction) then relaxed it for up to 12 steps, towards 0.12 eV/Å. Atoms tagged 0 stayed where the potentials put them, and those tagged 2 moved as one body. The undoped stacks' and crystalline oxides' values were calculated beforehand in our DFT code, with the same PAW files. A threshold shift is the vacuum step of a blank, which is the same stack with a layer of HfO₂, less this stack's. The learned potential is poor for open 4f shells, so it melted Y in place of Dy, and only the DFT relaxation tells the two apart. There Dy is trivalent, with its 4f electrons held in the core, so their levels are left out of the gap.", "check_against_measurements": "This method missed its check: for six elements, differences between mean shifts were 0.32 V off, where 0.25 was allowed and predicting no change gives 0.44. That supports a large change's direction, and not its size. The other quantities are unchecked. Measured with Dy alone, in other stacks: about −0.25 V from a 1 nm cap, of which an unknown share reached the interface (Van Elshocht et al., Journal of Vacuum Science and Technology B 27, 209, 2009). No measured shift was compared for Hg.", "limits": "There is no silicon channel, gate metal or fixed charge, and the layer was put at the interface by hand. The potentials have no explicit long-range electrostatics. PET-MAD's energies favour large dipoles more than r²SCAN's do, so it probably exaggerates differences between layers. The slab's free faces can set its gap. The melt's height is fixed by an assumed volume for each oxide, which the added thickness mostly repeats.", "note": "This is one small glass. Its step scatters from glass to glass by 0.6 to 1.2 V, depending on the layer, so only the mean of many is a prediction. A state's shares are as our DFT code divides it among the atoms, and another division would give other shares.", "caution": "Some of these results are doubtful; see the notes after them.", "zero_of_the_shifts": "The blank only adds HfO₂ to HfO₂, which should shift nothing, yet its vacuum step lies 0.26 ± 0.05 V from that of the stack with no layer, for an unknown cause. So the zero of these shifts is unsure by about that much, and those from the blank were mostly more negative than the measured ones.", "r2SCAN": {"vacuum_step_hafnia_less_silica_eV": -1.308, "slab_gap_eV": 2.905, "highest_filled_state_shares": {"O": 0.95, "Si": 0.0, "Hf": 0.04, "Dy": 0.0, "Hg": 0.0}, "lowest_empty_state_shares": {"O": 0.49, "Si": 0.02, "Hf": 0.03, "Dy": 0.01, "Hg": 0.44}, "threshold_shift_V": -0.251, "largest_force_left_eV_per_angstrom": 0.116, "dopants": {"Dy": {"effective_coordination_number": 5.08, "oxygen_bond_angstrom": 2.244, "share_of_its_oxygens_on_Si": 0.45, "share_of_its_oxygens_on_Hf": 0.68}, "Hg": {"effective_coordination_number": 2.43, "oxygen_bond_angstrom": 2.081, "share_of_its_oxygens_on_Si": 0.5, "share_of_its_oxygens_on_Hf": 0.62}}, "Si_O_Si_bridges": 40, "oxygens_on_one_Si": 16, "O_O_bonds": 0}, "structure_from_the_learned_potentials": {"cell_angstrom": [10.5, 10.5, 29.0], "elements": "O O Si O O O O Si Si O O Si O O O Si O O Si Si Si O O Si O O O Si O O Si Si O O O O O Si Si O O O Si Si O O Si O O Si O O O O O O O O O Si O Si Si O O O O Si Si O O Si O Hf O Hf O Hf Hf O O Hf Hf O O O O Hf O O O O O O O Hf O Hf O Hf O Hf O O Hf O O Hf O O O Hf O Hf O O O O O Hf O O O Hf O O O O Hf Hf O Hf Hf Hf O O O Hf O O O O O Hf O O Dy O O O Hg Hg O Dy O O Hg Hg O Dy O Dy", "tags": "011101000101001110010010000011001100010010101110111010100001101011110111112211121121222211222112111112122111222222221111121112121221121222211222111111111111111111", "positions_angstrom": [[2.293, 9.936, 7.157], [8.109, 0.47, 9.666], [4.151, 0.818, 16.557], [2.424, 5.961, 10.282], [10.026, 10.475, 7.362], [5.938, 5.371, 10.683], [7.614, 9.796, 6.053], [3.198, 8.731, 6.563], [0.568, 2.601, 8.63], [4.748, 9.048, 12.455], [9.346, 1.275, 5.265], [4.921, 9.235, 10.884], [1.461, 1.271, 8.638], [9.196, 4.045, 5.397], [7.861, 8.882, 17.844], [6.398, 6.585, 9.717], [3.08, 2.093, 16.91], [6.15, 9.936, 8.209], [1.002, 10.329, 8.057], [1.384, 1.578, 12.516], [3.392, 6.002, 7.439], [3.493, 7.612, 7.716], [9.481, 6.84, 12.311], [0.441, 7.893, 5.762], [5.853, 1.203, 6.247], [0.282, 7.858, 7.404], [1.754, 5.787, 7.505], [6.083, 5.442, 6.704], [5.615, 7.943, 10.139], [5.76, 0.123, 10.664], [0.398, 6.431, 8.214], [9.341, 2.633, 6.186], [7.977, 6.791, 10.054], [5.408, 4.198, 13.084], [2.081, 8.043, 5.49], [0.166, 2.857, 7.088], [4.703, 9.292, 6.081], [2.91, 4.497, 9.729], [6.062, 10.117, 6.592], [10.09, 9.16, 5.181], [3.796, 3.913, 10.952], [6.029, 2.026, 8.708], [2.498, 6.635, 11.768], [9.2, 10.286, 5.957], [0.98, 9.418, 9.436], [1.58, 3.694, 9.295], [2.011, 9.501, 10.676], [9.614, 5.577, 7.619], [1.559, 0.303, 11.569], [8.657, 5.575, 16.043], [9.752, 2.574, 9.575], [6.267, 6.156, 8.147], [4.033, 6.283, 12.251], [4.55, 5.86, 6.238], [0.563, 2.853, 11.847], [10.116, 6.56, 5.251], [7.469, 5.895, 5.931], [5.995, 3.833, 6.708], [8.076, 2.392, 7.166], [6.542, 0.57, 9.312], [3.517, 9.589, 10.126], [9.087, 5.544, 6.042], [9.56, 3.054, 11.09], [3.85, 4.76, 8.409], [2.028, 8.196, 11.655], [1.586, 6.043, 12.928], [5.533, 1.494, 16.201], [9.316, 6.32, 10.792], [6.465, 2.39, 7.19], [0.481, 1.199, 13.862], [0.047, 6.648, 9.772], [4.841, 4.899, 11.787], [3.091, 6.864, 19.738], [8.088, 8.562, 19.76], [4.729, 0.384, 21.809], [8.221, 1.646, 23.388], [0.103, 1.7, 19.081], [1.369, 5.656, 19.579], [3.355, 3.116, 18.735], [6.467, 2.797, 23.817], [3.31, 0.262, 15.269], [6.62, 7.52, 17.019], [9.967, 4.232, 22.286], [0.14, 2.142, 16.235], [4.728, 5.634, 21.804], [9.974, 0.356, 23.762], [1.217, 0.389, 21.805], [4.723, 6.894, 23.385], [8.804, 4.97, 14.578], [1.564, 4.106, 14.963], [9.976, 8.047, 23.815], [8.224, 8.362, 22.002], [4.726, 8.361, 21.997], [10.123, 4.516, 20.079], [8.27, 3.478, 18.479], [4.722, 1.646, 23.388], [4.696, 4.543, 18.085], [2.948, 8.232, 18.184], [9.917, 9.511, 20.093], [4.93, 5.902, 19.59], [1.314, 6.962, 18.028], [1.218, 1.647, 23.387], [9.693, 9.913, 16.036], [1.218, 3.113, 21.996], [1.22, 6.897, 23.382], [4.209, 10.147, 17.722], [7.142, 5.472, 16.743], [10.217, 3.22, 17.925], [6.477, 0.356, 23.76], [4.721, 3.108, 21.993], [2.97, 5.604, 23.748], [9.974, 9.484, 22.289], [8.216, 5.64, 21.805], [2.969, 4.227, 22.283], [8.218, 3.112, 21.998], [1.212, 5.637, 21.802], [2.857, 1.475, 19.763], [5.191, 2.027, 18.873], [6.354, 9.628, 20.163], [1.921, 2.156, 15.185], [1.398, 9.61, 18.014], [2.971, 8.044, 23.814], [3.059, 9.49, 20.079], [4.668, 0.293, 19.697], [9.346, 6.986, 19.284], [6.472, 5.604, 23.761], [6.836, 6.859, 19.449], [6.471, 8.046, 23.819], [9.293, 0.942, 15.041], [6.476, 9.479, 22.291], [8.229, 0.389, 21.807], [1.162, 0.223, 19.666], [8.242, 5.242, 19.624], [6.47, 4.231, 22.288], [4.866, 7.385, 17.996], [9.968, 2.798, 23.815], [2.971, 0.355, 23.756], [8.222, 6.894, 23.389], [2.97, 2.796, 23.813], [6.42, 4.498, 20.2], [9.779, 5.099, 17.075], [1.223, 8.364, 21.991], [9.967, 5.605, 23.758], [2.974, 9.48, 22.288], [5.996, 8.297, 15.386], [8.514, 2.511, 12.135], [10.138, 8.348, 17.433], [2.938, 7.764, 16.01], [8.753, 7.225, 15.929], [2.658, 2.148, 13.284], [8.641, 8.155, 13.873], [8.269, 0.098, 11.624], [8.363, 10.264, 13.611], [10.486, 4.798, 13.285], [7.934, 2.36, 15.577], [3.035, 4.446, 20.214], [2.328, 5.884, 15.591], [6.837, 3.166, 14.031], [1.568, 4.109, 18.208], [6.439, 3.133, 17.365], [9.477, 4.697, 11.113], [4.183, 8.857, 14.468]]}, "structure_after_r2SCAN": {"cell_angstrom": [10.5, 10.5, 29.0], "elements": "O O Si O O O O Si Si O O Si O O O Si O O Si Si Si O O Si O O O Si O O Si Si O O O O O Si Si O O O Si Si O O Si O O Si O O O O O O O O O Si O Si Si O O O O Si Si O O Si O Hf O Hf O Hf Hf O O Hf Hf O O O O Hf O O O O O O O Hf O Hf O Hf O Hf O O Hf O O Hf O O O Hf O Hf O O O O O Hf O O O Hf O O O O Hf Hf O Hf Hf Hf O O O Hf O O O O O Hf O O Dy O O O Hg Hg O Dy O O Hg Hg O Dy O Dy", "tags": "011101000101001110010010000011001100010010101110111010100001101011110111112211121121222211222112111112122111222222221111121112121221121222211222111111111111111111", "positions_angstrom": [[2.293, 9.936, 7.157], [8.096, 0.437, 9.645], [4.197, 0.442, 16.436], [2.466, 5.947, 10.292], [10.026, 10.475, 7.362], [5.909, 5.363, 10.673], [7.614, 9.796, 6.053], [3.198, 8.731, 6.563], [0.568, 2.601, 8.63], [4.805, 8.97, 12.415], [9.346, 1.275, 5.265], [4.943, 9.208, 10.854], [1.461, 1.271, 8.638], [9.196, 4.045, 5.397], [7.879, 8.538, 17.775], [6.417, 6.563, 9.718], [3.144, 1.725, 16.809], [6.15, 9.936, 8.209], [1.002, 10.329, 8.057], [1.357, 1.45, 12.469], [3.392, 6.002, 7.439], [3.493, 7.612, 7.716], [9.497, 6.716, 12.326], [0.441, 7.893, 5.762], [5.853, 1.203, 6.247], [0.282, 7.858, 7.404], [1.754, 5.787, 7.505], [6.083, 5.442, 6.704], [5.67, 7.943, 10.103], [5.738, 0.123, 10.656], [0.398, 6.431, 8.214], [9.341, 2.633, 6.186], [7.996, 6.722, 10.062], [5.48, 4.163, 13.072], [2.081, 8.043, 5.49], [0.166, 2.857, 7.088], [4.703, 9.292, 6.081], [2.92, 4.478, 9.734], [6.062, 10.117, 6.592], [10.09, 9.16, 5.181], [3.791, 3.89, 10.968], [6.029, 2.026, 8.708], [2.507, 6.585, 11.791], [9.2, 10.286, 5.957], [0.994, 9.364, 9.393], [1.573, 3.694, 9.311], [2.018, 9.418, 10.642], [9.614, 5.577, 7.619], [1.519, 0.222, 11.479], [8.722, 5.234, 16.003], [9.745, 2.52, 9.544], [6.267, 6.156, 8.147], [4.04, 6.238, 12.31], [4.55, 5.86, 6.238], [0.514, 2.742, 11.85], [10.116, 6.56, 5.251], [7.469, 5.895, 5.931], [5.995, 3.833, 6.708], [8.076, 2.392, 7.166], [6.528, 0.569, 9.316], [3.526, 9.511, 10.105], [9.087, 5.544, 6.042], [9.517, 2.958, 11.064], [3.85, 4.76, 8.409], [2.03, 8.14, 11.658], [1.604, 5.954, 12.936], [5.589, 1.117, 16.115], [9.329, 6.235, 10.8], [6.465, 2.39, 7.19], [0.465, 1.0, 13.79], [0.062, 6.591, 9.782], [4.855, 4.86, 11.8], [3.152, 6.465, 19.636], [8.129, 8.176, 19.674], [4.792, -0.026, 21.706], [8.284, 1.236, 23.285], [0.159, 1.314, 19.03], [1.437, 5.273, 19.475], [3.424, 2.723, 18.647], [6.53, 2.387, 23.714], [3.372, -0.111, 15.147], [6.676, 7.162, 16.947], [10.03, 3.822, 22.183], [0.19, 1.778, 16.202], [4.791, 5.224, 21.7], [10.036, -0.055, 23.659], [1.28, -0.021, 21.702], [4.786, 6.483, 23.282], [8.798, 4.697, 14.503], [1.534, 3.826, 14.89], [10.039, 7.637, 23.712], [8.287, 7.952, 21.899], [4.788, 7.951, 21.894], [10.18, 4.131, 19.961], [8.329, 3.09, 18.388], [4.784, 1.236, 23.285], [4.755, 4.151, 17.975], [3.008, 7.852, 18.094], [9.996, 9.092, 19.96], [4.983, 5.504, 19.494], [1.346, 6.623, 17.967], [1.281, 1.236, 23.284], [9.673, 9.606, 15.958], [1.28, 2.703, 21.892], [1.283, 6.487, 23.279], [4.264, 9.77, 17.608], [7.228, 5.121, 16.741], [10.276, 2.85, 17.894], [6.54, -0.054, 23.657], [4.783, 2.698, 21.89], [3.033, 5.194, 23.644], [10.036, 9.074, 22.186], [8.279, 5.229, 21.702], [3.032, 3.817, 22.18], [8.281, 2.702, 21.894], [1.275, 5.227, 21.699], [2.928, 1.079, 19.668], [5.263, 1.636, 18.8], [6.401, 9.236, 20.068], [1.937, 1.886, 15.133], [1.482, 9.275, 17.897], [3.034, 7.634, 23.71], [3.127, 9.087, 19.976], [4.733, -0.101, 19.595], [9.364, 6.597, 19.145], [6.534, 5.194, 23.658], [6.872, 6.487, 19.397], [6.534, 7.636, 23.716], [9.309, 0.668, 14.982], [6.539, 9.069, 22.188], [8.292, -0.022, 21.703], [1.235, -0.162, 19.572], [8.289, 4.864, 19.518], [6.532, 3.821, 22.184], [4.927, 6.996, 17.903], [10.031, 2.388, 23.712], [3.034, -0.055, 23.652], [8.285, 6.484, 23.286], [3.032, 2.386, 23.71], [6.472, 4.098, 20.086], [9.867, 4.694, 16.967], [1.286, 7.954, 21.888], [10.03, 5.195, 23.654], [3.037, 9.07, 22.185], [6.093, 7.896, 15.267], [8.442, 2.387, 12.053], [10.186, 8.062, 17.399], [3.009, 7.406, 15.944], [8.835, 6.882, 15.92], [2.658, 1.945, 13.239], [8.51, 7.911, 13.962], [8.307, -0.076, 11.558], [8.436, 10.017, 13.501], [10.502, 4.667, 13.228], [7.95, 2.094, 15.474], [3.116, 4.053, 20.116], [2.34, 5.56, 15.542], [6.873, 3.0, 13.952], [1.642, 3.733, 18.12], [6.489, 2.755, 17.293], [9.481, 4.602, 11.084], [4.247, 8.483, 14.374]]}, "notes_on_the_results": {"known_limit": "Where our DFT code holds a lanthanide's 4f shell in the core, it uses pslibrary's PAW files with an added f projector. That projector was set by agreement with VASP, so a repeat in VASP isn't wholly independent. "}, "run_times": ["melt and quench of 2 cells with the learned potential PET-MAD, 64 runs (162 atoms): 2,277 to 5,205 s each on 4 vCPUs (AMD EPYC, Intel Xeon).", "r²SCAN relaxation in our DFT code, 122 runs (162 atoms): 187 to 1,549 s each on 16 vCPUs (AMD EPYC, Intel Xeon).", "HSE06 single point in our DFT code, 3 runs (162 atoms): 560 to 1,473 s each on 16 vCPUs (AMD EPYC, Intel Xeon)."]}